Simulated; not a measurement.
{"formula": "Sc7BCl12", "space_group": "R3", "property": "pair of antisites", "of": {"defect": "B and Sc on each other's sites", "ends_as": "another defect, in which an exchanged atom lies far from the site that it was given", "charge": 0}, "method": {"name": "r²SCAN supercell, relaxed in a fixed cell", "program": "dft", "known_error": "It wasn't checked against measurement; in our tests larger cells changed it by up to 0.52 eV, and may change it by more where the two atoms aren't neighbours or leave their sites."}, "notes": ["Two nearby atoms of unlike elements, from among B and Sc, were exchanged in an antiferromagnetic supercell of 80 atoms that repeats every 13.1 Å, and all atoms were relaxed in the fixed cell.", "Only the neutral defect was calculated, though in a crystal with a gap a charged one may cost less.", "An element's sites are numbered in the order in which the structure lists them.", "The remaining notes are on the crystal's structure and ground state.", "r²SCAN can choose the wrong magnetic order, or give one to a crystal that really has none."], "caution": "Some of these results are doubtful; see the notes after them.", "structure": {"cell": {"a": 13.091, "c": 8.915}, "sites": [["Sc", "3a", 0, 0, 0], ["Sc", "9b", 0.0445, 0.164, 0.3705], ["Sc", "9b", 0.1608, 0.1173, 0.6695], ["B", "3a", 0, 0, 0.5155], ["Cl", "9b", 0.0243, 0.5869, 0.1785], ["Cl", "9b", 0.0512, 0.1839, 0.8521], ["Cl", "9b", 0.1063, 0.3575, 0.1896], ["Cl", "9b", 0.1734, 0.1251, 0.1809]], "relaxed_in": "r²SCAN", "starting_structure": "a measured one from the Crystallography Open Database"}, "values": {"energy_to_exchange_two_nearby_atoms_eV": 8.53}, "ground_state": {"method": "r²SCAN", "program": "dft", "energy_above_hull_meV_per_atom": 0, "magnetic_order": "antiferromagnetic"}, "notes_on_the_results": {"notes": ["Those differ slightly, which adds to the error of any difference between the runs, and can by itself fail a check.", "The cheapest pair that stays exchanged is B–Sc2 (5.96 Å), whose exchange takes 8.53 eV.", "The exchanged Sc ends 1.6 Å and the exchanged B ends 1.7 Å from the site that it was given, so the energy is that of what the swap turns into, and not of a plain pair of antisites. The distances that shorten by 0.4 Å or more, to under 3.6 Å, are 1 B–Sc from 3.28 to 2.13 Å, 1 B–B from 2.32 to 1.54 Å, 2 B–Sc from 3.30 to 2.34 Å, 3 Cl–Sc from 3.63 to 2.59 Å, 2 Sc–Sc from 3.82 to 3.28 Å, 1 Sc–Sc from 4.60 to 3.37 Å and 9 more, which may include new bonds. In all, 2 B, 4 Sc and 2 Cl move by 0.7 to 1.8 Å.", "It has a net moment of 4.00 μB. The crystal's gap in r²SCAN is 0.31 eV, and the swap leaves no level deep in it, and no free electrons or holes.", "A learned potential (PET-OMat) gave DFT its first guesses, and found no other low minimum by pushing the atoms around this pair, leaving aside any in which it goes back. Also relaxed: B–Sc1 (4.60 Å), 3.65 eV higher; B–Sc1 (4.32 Å), 4.12 eV higher. B–Sc2 (2.32 Å) and B–Sc3 (2.33 Å) don't count, since on relaxing one of the two atoms goes back to its own site. But the exchange of B–Sc3 (2.33 Å) then leaves another defect, with an atom of B 3.3 Å from the nearest B site. That takes only about 6.9 eV, on the relaxation's k-points and with no further check, so the crystal may disorder more easily than its swap suggests. A further pair was relaxed only with that potential, which can't rule out B–Sc3 (5.97 Å).", "The remaining notes are on the crystal's structure and ground state.", "The crystal's relaxation began in space group R-3 with 20 atoms in the primitive cell, and didn't keep that symmetry.", "Without a U, the gap in r²SCAN of a compound with moments on an open d shell can be several times too narrow."]}, "run_times": {"this_property": ["The learned potential PET-OMat, relaxations of a supercell with an antisite pair, 2 runs (80 atoms): 70 s (4 defect positions) and 2.0 min (2 defect positions) on 16 vCPUs (AMD EPYC).", "r²SCAN relaxation in a fixed cell, 11 runs (80 atoms, 9 k-points, spin-polarised): from 75 s (5 steps) to 22 min (46 steps) on 16 vCPUs (AMD EPYC), summing to 60 min.", "r²SCAN single point, 23 runs (spin-polarised): from 17 s (40 atoms, 18 k-points) to 6.1 min (80 atoms, 3×3×3 k-mesh) on 16 vCPUs (AMD EPYC), summing to 42 min.", "r²SCAN relaxation in a fixed cell, with its SCF unconverged (80 atoms, 9 k-points, spin-polarised, 27 steps): 2.6 h on 16 vCPUs (AMD EPYC).", "r²SCAN relaxation in a fixed cell (80 atoms, 9 k-points, spin-polarised, 31 steps): 5.0 h on 32 vCPUs (AMD EPYC).", "r²SCAN relaxation in a fixed cell (80 atoms, 9 k-points, spin-polarised, 12 steps): 26 min on 16 vCPUs (AMD EPYC).", "Together these used 236 vCPU-hours.", "Its runs, timed or not, include those on the perfect crystal."]}}